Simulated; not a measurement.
{"formula": "Ni9CuZn2", "space_group": "P4/mmm", "property": "optical response and colour of a metal", "method": {"name": "r²SCAN", "program": "dft", "known_error": "In our tests on 21 metals, its reflectance near 633 nm missed the measured one by 4 percentage points in the median, but by 19 to 28 in copper, TiN and AuAl₂, and in an earlier test by 38 in VN."}, "notes": ["The spectrum is that of independent particles, without local fields or spin–orbit coupling. The free electrons' damping isn't calculated, but taken as 0.1 eV. The transitions between bands are smeared by 0.1 eV, and their lifetimes, which would smooth peaks and dips, are left out.", "A reflectance is a flat surface's at normal incidence, and the colour is that of its mirror reflection in daylight. They and ε are means over polarisations. The film is free-standing and has that mean ε, and the sunlight is AM1.5G. The sphere is far smaller than the wavelength, and a value for a range is a mean over photon energy.", "These are the figures of the magnetic order that is given, and can change much with that order. The plasma energy and colour can be far off if the moments are false.", "The lowest plasmon is taken as the first energy at which ε₁ rises through zero with an ε₂ under 2, or under 5 if that zero is sharp. The strongest peak of energy loss can lie far higher. Over 8 eV ε₁ often grazes zero, so the plasmon can be many eV wide, and another zero could have counted. Its energy hasn't been tested against measurement.", "The remaining notes are on the crystal's structure and ground state.", "r²SCAN can give a metal moments that are too large, or that the real one lacks, and can choose the wrong order."], "values": {"unscreened_plasma_energy_of_free_electrons_eV": 5.31, "least_unscreened_plasma_energy_over_polarisations_eV": 5.25, "polarisation_of_plasmon_and_onset": "none, as they are those of the mean ε", "lowest_plasmon_eV": 10.96, "interband_onset_eV": null, "reflectance_percent": {"450 nm": 59, "550 nm": 65, "633 nm": 66, "650 nm": 67}, "permittivity_at_633_nm": {"ε1": -11, "ε2": 18}, "interband_ε2": {"0.5 eV": 72, "0.75 eV": 72, "1 eV": 47, "1.25 eV": 31, "1.5 eV": 21, "2 eV": 17, "3 eV": 9.5, "5 eV": 7.4}, "plasmonic_quality_−ε1/ε2_at_633_nm": 0.61, "colour_CIELAB": {"L*": 84, "a*": 0, "b*": 5, "C*": 5}, "sunlight_absorbed_by_an_opaque_piece_percent": 29, "daylight_through_a_10_nm_film_percent": 26, "width_of_hyperbolic_range_eV": 0.0, "absorption_of_a_small_sphere_in_water_um2_per_um3": {"400 to 700 nm": 19, "700 to 1350 nm": 3.7}, "mean_interband_ε2_from_800_to_2500_nm": 47}, "structure": {"cell": {"a": 3.521, "c": 10.552}, "sites": [["Ni", "1a", 0, 0, 0], ["Ni", "2e", 0, 0.5, 0.5], ["Ni", "2g", 0, 0, 0.3321], ["Ni", "4i", 0, 0.5, 0.1642], ["Cu", "1c", 0.5, 0.5, 0], ["Zn", "2h", 0.5, 0.5, 0.3323]], "relaxed_in": "r²SCAN", "starting_structure": "a calculated one from the Alexandria database"}, "ground_state": {"method": "r²SCAN", "program": "dft", "energy_above_hull_meV_per_atom": 33, "magnetic_order": "ferromagnetic"}, "notes_on_the_results": {"notes": ["The mean ε₁ first rises through zero at 4.65 eV, but with an ε₂ of 7.2 that is too damped to count as a plasmon. The lowest zero that is sharp, or has little loss, is the plasmon at 10.96 eV.", "The mean ε₂ of the transitions between bands is already over 1 at 0.3 eV, the lowest energy that is looked at, so no onset is given. A clear window, in which it stays under 1 just above the plasmon, is looked for only where the plasmon lies under 5 eV.", "The absorption of a small sphere of it in water has no strong, clear peak between 0.5 and 5 eV, but rises to 66 μm² per μm³ by 5 eV. The sphere's plasmon needs ε₁ near −3.5 and a small ε₂.", "From 4.64 eV to 4.71 eV, ε₁ is negative for one polarisation and positive for another. But to count as hyperbolic it has to be larger in size than ε₂ in both, and no such range is 0.05 eV wide. Within that stretch it comes nearest at 4.67 eV, where ε is 0.05 + 7.3i across c and −0.05 + 7.3i along c."]}, "run_times": {"this_property": ["r²SCAN single point with independent-particle optics (12 atoms, 726 k-points, 363-point k-mesh for the optics, 197 bands, k·p interpolation between the k-points, spin-polarised): 1.7 min on 16 vCPUs (AMD EPYC)."]}}